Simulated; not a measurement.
{"formula": "Ba2Mg3Zn6", "space_group": "Cmmm", "property": "Bader charges", "method": {"name": "r²SCAN, with Bader's analysis of the density", "program": "our DFT code", "known_error": "In our tests on over 100 crystals, our DFT code's and VASP's mean charges of an element differed by 0.01 e in the median, and by about 0.3 e at most, in perchlorates, where our DFT code's match a calculation with all the electrons."}, "notes": ["Sites are numbered by element in the order of the structure's list, and are given only where an element's atoms differ by 0.05 e or more.", "A Bader charge is not an oxidation state: in a salt it's usually smaller, and in an alloy it also counts how the atoms share the space.", "Our own script averages the atoms' charges, and gives any maximum of the density on a bond between two like atoms of a non-metal or metalloid to those atoms.", "Electrons between the atoms, as in an electride, count as an atom's unless the density has a maximum there."], "values": {"mean_charges_e": {"Ba": 1.26, "Mg": 1.15, "Zn": -0.99}, "charges_of_unlike_sites_e": {"Mg1": 1.1, "Mg2": 1.17, "Zn1": -0.74, "Zn2": -1.12}, "mean_basin_volumes_Å3": {"Ba": 29.9, "Mg": 12.1, "Zn": 30.2}}, "structure": {"cell": {"a": 9.912, "b": 12.174, "c": 4.592}, "sites": [["Ba", "4i", 0, 0.2134, 0], ["Mg", "2c", 0.5, 0, 0.5], ["Mg", "4g", 0.2947, 0, 0], ["Zn", "4h", 0.1229, 0, 0.5], ["Zn", "8q", 0.2156, 0.3474, 0.5]], "relaxed_in": "r²SCAN", "starting_structure": "a calculated one from the Alexandria database"}, "ground_state": {"method": "r²SCAN", "program": "our DFT code", "energy_above_hull_meV_per_atom": 55, "magnetic_order": "none"}, "run_times": {"this_property": ["Our DFT code, r²SCAN single point with Bader charges (11 atoms, 336 k-points): 41 s on 4 vCPUs (AMD EPYC)."]}}